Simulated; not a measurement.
{"formula": "Rb2TiP2", "space_group": "Ibam", "property": "band gap", "method": {"name": "HSE06, without phonons or spin–orbit coupling, but for the values that name the coupling", "program": "dft", "known_error": "In our tests on 150 semiconductors to which it gave 1 to 4 eV, HSE06 missed the measured gap by 0.3 eV on average, and was up to about 1 eV too narrow in ionic ones."}, "notes": ["Coordinates of k are in the reciprocal axes of the conventional cell."], "values": {"band_gap_eV": 1.06, "gap_type": "direct", "valence_top_at": "zone-boundary point k = (0, 1, 0)", "conduction_bottom_at": "zone-boundary point k = (0, 1, 0)", "least_direct_gap_eV": 1.06, "band_gap_with_spin_orbit_eV": 1.06}, "structure": {"cell": {"a": 7.28, "b": 13.443, "c": 6.388}, "sites": [["Rb", "8j", 0.1444, 0.3473, 0], ["Ti", "4a", 0, 0, 0.25], ["P", "8j", 0.1722, 0.0937, 0]], "relaxed_in": "r²SCAN+rVV10", "starting_structure": "a calculated one from the Alexandria database"}, "ground_state": {"method": "r²SCAN+rVV10", "program": "dft", "energy_above_hull_meV_per_atom": 0, "band_gap_eV": 0.64, "magnetic_order": "none"}, "notes_on_the_results": {"notes": ["Spin–orbit coupling doesn't change the gap in r²SCAN on this structure, and so is taken not to change HSE06's."]}, "run_times": {"this_property": ["HSE06 single point with band energies (10 atoms, 48 k-points, bands at 3 k-points): 12 s on 16 vCPUs (AMD EPYC).", "r²SCAN single point, 2 runs (10 atoms): 5 s (32 k-points) and 9 s (135 k-points) on 4 vCPUs (AMD EPYC).", "r²SCAN single point with band energies (10 atoms, 75 k-points, bands at 98 k-points): 8 s on 16 vCPUs (AMD EPYC).", "r²SCAN single point with band energies (10 atoms, 75 k-points, bands at 14 k-points): 8 s on 4 vCPUs (AMD EPYC).", "r²SCAN+SOC single point with band energies (10 atoms, 48 k-points, with a search for the band edges over many further k-points): 14 s on 16 vCPUs (AMD EPYC).", "Together these used 11 vCPU-minutes.", "Of these, the runs added for a study of the band edges with spin–orbit coupling (methods run: r²SCAN, r²SCAN+SOC) used 7.3 vCPU-minutes.", "A calculation may also rest on runs that weren't added for it."]}}